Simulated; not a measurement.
{"formula": "Ti5TaO12", "space_group": "C2/m", "property": "surface energy and work function", "of": {"face": "(0 1 0)", "termination": "3 O, with Ti5TaO6 at 1.30 Å beneath it as cut"}, "method": {"name": "r²SCAN on a slab", "program": "dft", "known_error": "In our r²SCAN tests on four faces of Fe and Ni, work functions were 0.25 to 1.0 eV too low, and Fe's mean surface energy matched measurement; other magnets' are untested."}, "notes": ["The slab was started in the crystal's magnetic order, and no other was tried at the face.", "The surface stress is rough: in our test on one face of a metal, it went from 0.8 to 1.9 N/m with the mesh and the thickness.", "The cut breaks 10.3 Ti–O (1.99 Å) bonds per nm², for the two new faces together.", "The slab's atoms weren't shaken in DFT, so any distortion that orders the orbitals at the face may have been missed. In our tests with a U on six faces whose ions have a choice of orbitals, shaking lowered two surface energies, by 12 and 23%.", "The slab is bare and stoichiometric. A learned potential (PET-OMat) chose its cut and starting positions, from which r²SCAN relaxed it. A reconstruction may have been missed, and no other thickness was tried.", "The values leave out spin–orbit coupling.", "The remaining notes are on the crystal's structure and ground state.", "Without a U, r²SCAN can turn an insulating oxide or halide with moments into a metal.", "r²SCAN can give a metal moments that are too large, or that the real one lacks, and can choose the wrong order."], "caution": "Some of these results are doubtful; see the notes after them.", "values": {"surface_energy_J_per_m2": 0.63, "work_function_eV": 4.89, "tensile_surface_stress_averaged_over_directions_N_per_m": 2.1, "outer_atoms_move_out_from_slab_middle_A": {"O": 0.06}}, "structure": {"cell": {"a": 8.843, "b": 6.575, "c": 7.187, "beta": 113.16}, "sites": [["Ti", "2a", 0, 0, 0], ["Ti", "4i", 0.3381, 0, 0.3262], ["Ti", "4i", 0.34, 0, 0.8384], ["Ta", "2c", 0, 0, 0.5], ["O", "4g", 0, 0.3031, 0], ["O", "4i", 0.1023, 0, 0.2972], ["O", "4i", 0.2315, 0, 0.0356], ["O", "4i", 0.4338, 0, 0.6291], ["O", "8j", 0.1666, 0.1972, 0.6673]], "relaxed_in": "r²SCAN", "starting_structure": "a guess, made by putting other elements into another crystal's structure, and relaxing or resizing it with learned potentials", "slab": {"atoms": 72, "thickness_A": 13.2, "surface_cell": {"a": 7.19, "b": 8.84, "gamma": 113.2}}}, "ground_state": {"method": "r²SCAN", "program": "dft", "energy_above_hull_meV_per_atom": 6, "magnetic_order": "ferromagnetic", "kind_of_order_is_decided_in_this_method": false}, "notes_on_the_results": {"notes": ["In r²SCAN+U (U = 1.4 eV on Ti) the crystal has a gap of 0.09 eV. Here it's relaxed and cut without the U, which our slabs keep only for closed shells, or for magnets with a clear gap. The slab's d or f electrons may still have settled in other orbitals than the crystal's, which isn't checked directly.", "The remaining notes are on the crystal's structure and ground state.", "The magnetic order is undecided, since the lowest states are too close to rank with confidence.", "The ground state's Fermi level lies about 0.3 eV above a gap of about 2.3 eV, with 1 electron between them for every 18 atoms."]}, "run_times": {"this_property": ["The learned potential PET-OMat, first guess at the structure, which DFT may not use (18 atoms): 8 s on 4 vCPUs (AMD EPYC).", "The learned potential PET-OMat, screening and relaxations of candidate slabs, 4 runs: from 46 s (at most 96 atoms, 1 face) to 4.5 min (at most 96 atoms, 14 faces) on 16 vCPUs, summing to 12 min.", "r²SCAN relaxation in a fixed cell, 3 runs (spin-polarised, cell with vacuum, 7 steps): from 2.9 min (72 atoms, 21 k-points) to 4.6 min (72 atoms, 30 k-points) on 16 vCPUs (AMD EPYC), summing to 12 min.", "r²SCAN single point, 6 runs (spin-polarised): from 93 s (18 atoms, 1,120 k-points) to 6.0 min (54 atoms, 80 k-points, cell with vacuum) on 16 vCPUs (AMD EPYC), summing to 19 min.", "Together these used 11 vCPU-hours.", "These runs were for 3 cuts of its faces together."]}}